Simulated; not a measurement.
{"formula": "Mg6ZnCrO8", "space_group": "P4/mmm", "property": "optical response and colour of a metal", "method": {"name": "r²SCAN+U (U = 1 eV on Cr)", "program": "dft", "known_error": "In our tests on 21 metals, its reflectance near 633 nm missed the measured one by 4 percentage points in the median, but by 19 to 28 in copper, TiN and AuAl₂, and in an earlier test by 38 in VN."}, "notes": ["The spectrum is that of independent particles, without local fields or spin–orbit coupling. The free electrons' damping isn't calculated, but taken as 0.1 eV. The transitions between bands are smeared by 0.1 eV, and their lifetimes, which would smooth peaks and dips, are left out.", "A reflectance is a flat surface's at normal incidence, and the colour is that of its mirror reflection in daylight. They and ε are means over polarisations. The film is free-standing and has that mean ε, and the sunlight is AM1.5G. The sphere is far smaller than the wavelength, and a value for a range is a mean over photon energy. The dip is the lowest clear local minimum from 390 to 750 nm, and its place is only rough.", "These are the figures of the magnetic order that is given, and can change much with that order. The plasma energy and colour can be far off if the moments are false.", "The lowest plasmon is taken as the first energy at which ε₁ rises through zero with an ε₂ under 2, or under 5 if that zero is sharp. The strongest peak of energy loss can lie far higher.", "The remaining notes are on the crystal's structure and ground state.", "r²SCAN+U can choose the wrong magnetic order, or give one to a crystal that really has none."], "caution": "The crystal's structure or ground state is in some doubt; see the notes after the results.", "structure": {"cell": {"a": 4.263, "c": 8.395}, "sites": [["Mg", "1a", 0, 0, 0], ["Mg", "1c", 0.5, 0.5, 0], ["Mg", "4i", 0, 0.5, 0.2505], ["Zn", "1b", 0, 0, 0.5], ["Cr", "1d", 0.5, 0.5, 0.5], ["O", "2e", 0, 0.5, 0.5], ["O", "2f", 0, 0.5, 0], ["O", "2g", 0, 0, 0.247], ["O", "2h", 0.5, 0.5, 0.248]], "relaxed_in": "r²SCAN+U (U = 1 eV on Cr)", "starting_structure": "a calculated one from the Materials Project"}, "values": {"unscreened_plasma_energy_of_free_electrons_eV": 1.85, "least_unscreened_plasma_energy_over_polarisations_eV": 0.72, "polarisation_of_plasmon_and_onset": "across c", "lowest_plasmon_eV": 1.45, "interband_onset_eV": null, "width_of_clear_window_above_plasmon_eV": 4.34, "reflectance_percent": {"450 nm": 7, "550 nm": 5, "633 nm": 4, "650 nm": 4}, "permittivity_at_633_nm": {"ε1": 2.3, "ε2": 0.24}, "dip_in_reflectance": {"wavelength_nm": 740, "reflectance_percent": 3}, "interband_ε2": {"0.5 eV": 4.0, "0.75 eV": 2.4, "1 eV": 1.2, "1.25 eV": 0.52, "1.5 eV": 0.15, "2 eV": 0.21, "3 eV": 0.05, "5 eV": 0.12}, "colour_CIELAB": {"L*": 27, "a*": 0, "b*": -7, "C*": 7}, "sunlight_absorbed_by_an_opaque_piece_percent": 82, "daylight_through_a_10_nm_film_percent": 98, "width_of_hyperbolic_range_eV": 0.91, "absorption_of_a_small_sphere_in_water_um2_per_um3": {"400 to 700 nm": 0.9, "700 to 1350 nm": 13}, "mean_interband_ε2_from_800_to_2500_nm": 1.5}, "ground_state": {"method": "r²SCAN+U", "program": "dft", "energy_above_hull_meV_per_atom": 111, "magnetic_order": "ferromagnetic", "kind_of_order_is_decided_in_this_method": false}, "notes_on_the_results": {"notes": ["The free electrons' plasma energy is 1.85 eV (2.2 across c and 0.7 along c). The plasmon is given for light polarised across c, where the crystal conducts best. With the transitions between bands, the lowest plasmon lies at 1.45 eV, where that polarisation's ε₁ rises through zero and ε₂, with the free electrons' part, is 0.43. By axis, the lowest plasmons are: 1.45 eV across c and 0.37 eV along c.", "Up to 8 eV, the mean ε₂ of the transitions between bands has a local peak of 4.0 at 0.5 eV. For light polarised across c, the ε₂ of the transitions between bands is already over 1 at 0.3 eV, the lowest energy that is looked at, so no onset is given. But it falls under 1 higher up. Counting only energies below 5 eV, it stays there longest from 1.20 eV, and that stretch ends at 5.79 eV. It stays under 1 from the plasmon up to 5.79 eV, which is a clear window of 4.34 eV.", "At 633 nm, depending on the polarisation, it reflects 2% across c and 9% along c, a contrast of 6 points by the unrounded values.", "Between 0.5 and 5 eV, a small sphere of it in water absorbs with its most prominent peak at 1.01 eV, where its cross-section for each volume is 32 μm² per μm³ and ε is −2.9 + 2.1i for the polarisation that absorbs most. The sphere's plasmon needs ε₁ near −3.5 and a small ε₂.", "From 0.42 eV to 1.33 eV the crystal is hyperbolic: ε₁ is negative for one polarisation and positive for another, and in both larger in size than ε₂. The loss matters least at 0.44 eV, where ε is −18 + 11i across c and 0.98 + 0.59i along c. Its lower end is set by the positive ε₁, and just beyond it ε is 0.60 + 0.72i along c. Its upper end is set by the negative ε₁, and just beyond it ε is −0.66 + 0.68i across c.", "The remaining notes are on the crystal's structure and ground state.", "The magnetic order is undecided, since the lowest states are too close to rank with confidence.", "The Cr ions lie on a symmetry axis and, by a rough count from the net moment, may have their d level partly filled, and no run started from a Jahn–Teller distortion that alternates from ion to ion. So r²SCAN+U could have missed a gap that needs such a distortion, or an order of the orbitals or charges.", "The ground state's Fermi level lies about 1.6 eV above a gap of about 0.6 eV, with 1 electron between them for every 16 atoms.", "The crystal comes out as a metal with its U, which suits insulators: a U favours moments, and an order of charges or orbitals that would open a gap can be missed."]}, "run_times": {"this_property": ["r²SCAN+U single point with independent-particle optics (16 atoms, 1,352 k-points, 676-point k-mesh for the optics, 129 bands, k·p interpolation between the k-points, spin-polarised): 66 s on 16 vCPUs (AMD EPYC)."]}}